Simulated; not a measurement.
{"formula": "BiVO4", "space_group": "I4_1/a", "property": "relaxed structure and ground state", "method": {"name": "revPBE", "program": "dft", "in_general": "The crystal is relaxed with density functional theory in a plane-wave PAW code, using revPBE, a GGA functional, with spin. DFT starts from a learned potential's guess (PET-MAD or PET-OMat) where that lies near the starting structure, and from the starting structure too where the guess goes far. A few collinear magnetic orders are tried wherever a moment survives, and the relaxation keeps the starting symmetry unless such an order lowers it. All this is at 0 K, for perfectly ordered crystals, without zero-point energy, spin–orbit coupling, a Hubbard U or long-range dispersion forces.", "caveats": ["Spin–orbit coupling, which is left out, may narrow this gap. In our tests on 266 insulators with bismuth, pooled over methods from PBE and r²SCAN to hybrids and G₀W₀, it took 0.45 eV off the gap in the median, and up to 1.7."]}, "values": {"volume_Å3_per_atom": 13.39, "density_g_per_cm3": 6.69, "formation_energy_eV_per_atom": -1.813, "band_gap_eV": 2.25, "least_direct_gap_eV": 2.29, "magnetic_order": "none"}, "structure": {"origin_choice": 2, "cell": {"a": 5.198, "c": 11.898}, "sites": [["Bi", "4a", 0, 0.25, 0.125], ["V", "4b", 0, 0.25, 0.625], ["O", "16f", 0.1378, -0.001, 0.2976]], "relaxed_in": "revPBE", "starting_structure": "a calculated one from the Materials Project", "before_relaxation": {"space_group": "I4_1/a", "origin_choice": 2, "cell": {"a": 5.122, "c": 11.592}, "sites": [["Bi", "4a", 0, 0.25, 0.125], ["V", "4b", 0, 0.25, 0.625], ["O", "16f", 0.141, 0, 0.2959]]}}, "measured": ["Measured at 295 K, in space group C2/c: a = 7.247 Å, b = 11.697 Å, c = 5.090 Å and β = 134.22° (Sleight et al., Materials Research Bulletin, 1979; COD 9013437). The relaxed volume is 4.0% larger. The relaxed crystal is more symmetric than the measured one: its cell's shape differs by strains of up to 1.3%, and its atoms are displaced by up to 0.10 Å."], "notes_on_the_results": {"notes": ["Relaxed BiVO₄: space group I4_1/a, 12 atoms in the primitive cell, 13.39 Å³ per atom, 6.69 g/cm³", "Neighbours: Bi has 8 O (4 at 2.47 and 4 at 2.54 Å) [BiO₈ triangular dodecahedron]. V has 4 O at 1.74 Å [VO₄ tetrahedron, angles 106 to 116°]. O has 1 V at 1.74 Å and 2 Bi at 2.47 and 2.54 Å. The shortest Bi–V distance is 3.68 Å, Bi–Bi 3.95 Å and V–V 3.95 Å.", "Formation energy: −1.813 eV per atom, from rhombohedral Bi (space group R-3m), bcc V (space group Im-3m) and O₂ molecules.", "Magnetism: no moments survive from a start with parallel spins.", "Band gap (revPBE): 2.25 eV, indirect, from a point near k = (0.27, 0.39, 0) to a point near k = (0.09, 0.49, 0). At their nearest, the two edges' k-points lie 0.25 Å⁻¹ apart. The least direct gap is 2.29 eV, at a point near k = (0.1, 0.46, 0). Spin–orbit coupling, which is left out, may narrow this gap. In our tests on 266 insulators with bismuth, pooled over methods from PBE and r²SCAN to hybrids and G₀W₀, it took 0.45 eV off the gap in the median, and up to 1.7. Here k is in the reciprocal axes of the conventional cell."]}, "run_times": {"this_calculation": ["The learned potential PET-OMat, first guess at the structure, which DFT may not use (12 atoms): 10 s on 4 vCPUs (AMD EPYC).", "revPBE single point, 2 runs (12 atoms): 9 s (245 k-points) and 10 s (75 k-points, spin-polarised) on 4 vCPUs (AMD EPYC).", "revPBE relaxation (12 atoms, 75 k-points, 6 steps): 11 s on 4 vCPUs (AMD EPYC).", "revPBE single point with band energies, 3 runs (12 atoms, 75 k-points): from 9 s (bands at 49 k-points) to 16 s (bands at 60 k-points) on 4 vCPUs, summing to 35 s.", "Together these used 5.0 vCPU-minutes."]}}